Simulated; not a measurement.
{"formula": "Li3MnO4", "space_group": "Pmn2_1", "property": "infrared spectrum", "method": {"name": "r²SCAN+U (U = 1.7 eV on Mn), from the harmonic vibrations at Γ and the Born charges, with those charges from Berry phases, and with the electronic permittivity in HSE06", "program": "dft", "known_error": "In our tests of r²SCAN on 200 measured infrared and Raman lines of 41 crystals, half of the frequencies were within 1.6% and nine in ten within 7%, soft ones worst, but no intensity was compared with a measurement; none of those tests was on a magnet."}, "notes": ["In our tests HSE06's electronic permittivity was 5% below the measured one in MnO, and 7 to 25% below PBEsol+U's in four oxides.", "By symmetry, the optical modes are 10A2, seen in Raman spectra alone; and 13A1 + 9B1 + 13B2, seen in both Raman and infrared spectra.", "Only a few kinds of bond are examined in naming a mode's motion, so it may also stretch others.", "The lines are at their harmonic, transverse frequencies. Stability away from Γ wasn't calculated. Intensities are areas, averaged over directions and for a mole of the formula as it's written. A relative one has the largest as 100, and is null where symmetry forbids the line. Brackets give the direction of the field that is absorbed. Only the main shares of the kinetic energy are given.", "The remaining notes are on the crystal's structure and ground state.", "In our tests on oxides, the gap in r²SCAN with a U missed measured ones by 0.5 eV on average, and was about as often too wide as too narrow.", "r²SCAN+U can choose the wrong magnetic order, or give one to a crystal that really has none."], "caution": "Some of these results are doubtful; see the notes after them.", "values": {"infrared_active_lines": 35, "strongest_line_cm-1": 388, "its_intensity_km_per_mol": 734, "total_intensity_km_per_mol": 4493, "highest_polar_longitudinal_frequency_cm-1": 893, "lines": [{"frequency_cm-1": 134, "symmetry": "A2", "relative_intensity": null, "raman_active": true, "kinetic_energy": "Mn 49%, O 43%", "motion": "shifts MnO₄ groups"}, {"frequency_cm-1": 149, "symmetry": "A1 (∥ c)", "relative_intensity": 0, "raman_active": true, "kinetic_energy": "Mn 54%, O 39%", "motion": "shifts MnO₄ groups"}, {"frequency_cm-1": 157, "symmetry": "B2 (∥ b)", "relative_intensity": 0, "raman_active": true, "kinetic_energy": "Mn 61%, O 35%", "motion": "shifts MnO₄ groups"}, {"frequency_cm-1": 180, "symmetry": "A2", "relative_intensity": null, "raman_active": true, "kinetic_energy": "O 75%, Li 25%", "motion": "turns MnO₄ groups"}, {"frequency_cm-1": 214, "symmetry": "A1 (∥ c)", "relative_intensity": 0, "raman_active": true, "kinetic_energy": "O 72%, Li 21%", "motion": "turns MnO₄ groups"}, {"frequency_cm-1": 235, "symmetry": "B1 (∥ a)", "relative_intensity": 0, "raman_active": true, "kinetic_energy": "O 84%, Li 15%", "motion": "turns MnO₄ groups"}, {"frequency_cm-1": 238, "symmetry": "B2 (∥ b)", "relative_intensity": 0, "raman_active": true, "kinetic_energy": "O 87%", "motion": "turns MnO₄ groups"}, {"frequency_cm-1": 249, "symmetry": "A2", "relative_intensity": null, "raman_active": true, "kinetic_energy": "O 80%, Mn 15%", "motion": "turns MnO₄ groups"}, {"frequency_cm-1": 283, "symmetry": "B1 (∥ a)", "relative_intensity": 0, "raman_active": true, "kinetic_energy": "O 61%, Li 25%"}, {"frequency_cm-1": 291, "symmetry": "A2", "relative_intensity": null, "raman_active": true, "kinetic_energy": "O 52%, Li 47%"}, {"frequency_cm-1": 313, "symmetry": "B2 (∥ b)", "relative_intensity": 1, "raman_active": true, "kinetic_energy": "Li 50%, O 47%"}, {"frequency_cm-1": 318, "symmetry": "B1 (∥ a)", "relative_intensity": 1, "raman_active": true, "kinetic_energy": "O 84%", "motion": "turns MnO₄ groups"}, {"frequency_cm-1": 334, "symmetry": "A1 (∥ c)", "relative_intensity": 0, "raman_active": true, "kinetic_energy": "O 77%, Li 20%", "motion": "bends MnO₄ groups"}, {"frequency_cm-1": 335, "symmetry": "A1 (∥ c)", "relative_intensity": 0, "raman_active": true, "kinetic_energy": "O 44%, Mn 33%, Li 24%", "motion": "bends MnO₄ groups"}, {"frequency_cm-1": 337, "symmetry": "B2 (∥ b)", "relative_intensity": 1, "raman_active": true, "kinetic_energy": "O 41%, Li 33%, Mn 26%", "motion": "bends MnO₄ groups"}, {"frequency_cm-1": 349, "symmetry": "A2", "relative_intensity": null, "raman_active": true, "kinetic_energy": "O 49%, Li 48%"}, {"frequency_cm-1": 356, "symmetry": "B1 (∥ a)", "relative_intensity": 3, "raman_active": true, "kinetic_energy": "O 57%, Li 39%"}, {"frequency_cm-1": 366, "symmetry": "A1 (∥ c)", "relative_intensity": 0, "raman_active": true, "kinetic_energy": "Li 55%, O 40%"}, {"frequency_cm-1": 374, "symmetry": "B2 (∥ b)", "relative_intensity": 0, "raman_active": true, "kinetic_energy": "O 69%, Li 24%", "motion": "bends MnO₄ groups"}, {"frequency_cm-1": 388, "symmetry": "A1 (∥ c)", "relative_intensity": 100, "raman_active": true, "kinetic_energy": "Li 68%, O 31%"}, {"frequency_cm-1": 402, "symmetry": "B1 (∥ a)", "relative_intensity": 59, "raman_active": true, "kinetic_energy": "Li 87%"}, {"frequency_cm-1": 409, "symmetry": "A2", "relative_intensity": null, "raman_active": true, "kinetic_energy": "Li 76%, O 24%"}, {"frequency_cm-1": 414, "symmetry": "B2 (∥ b)", "relative_intensity": 1, "raman_active": true, "kinetic_energy": "O 56%, Li 44%"}, {"frequency_cm-1": 424, "symmetry": "B1 (∥ a)", "relative_intensity": 4, "raman_active": true, "kinetic_energy": "Li 86%"}, {"frequency_cm-1": 430, "symmetry": "A1 (∥ c)", "relative_intensity": 9, "raman_active": true, "kinetic_energy": "Li 59%, O 38%"}, {"frequency_cm-1": 434, "symmetry": "A1 (∥ c)", "relative_intensity": 8, "raman_active": true, "kinetic_energy": "Li 61%, O 39%"}, {"frequency_cm-1": 436, "symmetry": "B2 (∥ b)", "relative_intensity": 60, "raman_active": true, "kinetic_energy": "Li 64%, O 35%"}, {"frequency_cm-1": 444, "symmetry": "A2", "relative_intensity": null, "raman_active": true, "kinetic_energy": "Li 71%, O 26%"}, {"frequency_cm-1": 461, "symmetry": "B2 (∥ b)", "relative_intensity": 53, "raman_active": true, "kinetic_energy": "Li 88%"}, {"frequency_cm-1": 465, "symmetry": "B1 (∥ a)", "relative_intensity": 27, "raman_active": true, "kinetic_energy": "Li 63%, O 37%"}, {"frequency_cm-1": 468, "symmetry": "A2", "relative_intensity": null, "raman_active": true, "kinetic_energy": "Li 58%, O 42%"}, {"frequency_cm-1": 468, "symmetry": "A1 (∥ c)", "relative_intensity": 0, "raman_active": true, "kinetic_energy": "Li 84%"}, {"frequency_cm-1": 476, "symmetry": "B2 (∥ b)", "relative_intensity": 0, "raman_active": true, "kinetic_energy": "Li 77%, O 19%"}, {"frequency_cm-1": 489, "symmetry": "A1 (∥ c)", "relative_intensity": 7, "raman_active": true, "kinetic_energy": "Li 83%"}, {"frequency_cm-1": 490, "symmetry": "A2", "relative_intensity": null, "raman_active": true, "kinetic_energy": "Li 61%, O 38%"}, {"frequency_cm-1": 493, "symmetry": "B1 (∥ a)", "relative_intensity": 19, "raman_active": true, "kinetic_energy": "Li 63%, O 37%"}, {"frequency_cm-1": 513, "symmetry": "B2 (∥ b)", "relative_intensity": 0, "raman_active": true, "kinetic_energy": "Li 84%"}, {"frequency_cm-1": 763, "symmetry": "B1 (∥ a)", "relative_intensity": 99, "raman_active": true, "kinetic_energy": "O 71%, Mn 28%", "motion": "stretches Mn–O antisymmetrically"}, {"frequency_cm-1": 769, "symmetry": "A1 (∥ c)", "relative_intensity": 84, "raman_active": true, "kinetic_energy": "O 75%, Mn 24%", "motion": "stretches Mn–O antisymmetrically"}, {"frequency_cm-1": 772, "symmetry": "A1 (∥ c)", "relative_intensity": 4, "raman_active": true, "kinetic_energy": "O 70%, Mn 28%", "motion": "stretches Mn–O antisymmetrically"}, {"frequency_cm-1": 794, "symmetry": "B2 (∥ b)", "relative_intensity": 0, "raman_active": true, "kinetic_energy": "O 77%, Mn 22%", "motion": "stretches Mn–O antisymmetrically"}, {"frequency_cm-1": 807, "symmetry": "A1 (∥ c)", "relative_intensity": 0, "raman_active": true, "kinetic_energy": "O 99%", "motion": "stretches Mn–O symmetrically"}, {"frequency_cm-1": 807, "symmetry": "B2 (∥ b)", "relative_intensity": 59, "raman_active": true, "kinetic_energy": "O 76%, Mn 23%", "motion": "stretches Mn–O antisymmetrically"}, {"frequency_cm-1": 811, "symmetry": "A2", "relative_intensity": null, "raman_active": true, "kinetic_energy": "O 70%, Mn 29%", "motion": "stretches Mn–O antisymmetrically"}, {"frequency_cm-1": 816, "symmetry": "B2 (∥ b)", "relative_intensity": 12, "raman_active": true, "kinetic_energy": "O 89%", "motion": "stretches Mn–O"}]}, "structure": {"cell": {"a": 6.254, "b": 5.373, "c": 4.915}, "sites": [["Li", "2a", 0, 0.162, 0], ["Li", "4b", 0.2476, 0.3296, 0.4992], ["Mn", "2a", 0, 0.8282, 0.4915], ["O", "2a", 0, 0.1277, 0.5982], ["O", "2a", 0, 0.8239, 0.1471], ["O", "4b", 0.223, 0.6795, 0.6006]], "relaxed_in": "r²SCAN+U (U = 1.7 eV on Mn)", "starting_structure": "a calculated one from the Materials Cloud three-dimensional crystals database, as copied in the data set Massive Atomic Diversity"}, "ground_state": {"method": "r²SCAN+U", "program": "dft", "energy_above_hull_meV_per_atom": 60, "magnetic_order": "ferromagnetic", "kind_of_order_is_decided_in_this_method": false}, "notes_on_the_results": {"notes": ["The second strongest line, at 763 cm⁻¹, is 99% as strong as the strongest, so a small error could make them change places.", "The Born charges, as means over directions and each element's atoms, are 1.11 for Li, 3.13 for Mn and −1.62 for O. A line's dipole needn't follow from the mean Born charges, since their principal values run from 0.80 to 1.38 for Li and from −2.74 to −0.96 for O.", "The remaining notes are on the crystal's structure and ground state.", "The magnetic order is undecided, since the lowest states are too close to rank with confidence.", "The gap depends on the order: in r²SCAN+U and on the same k-points, another state, with opposed spins and no net moment, has a gap that is 0.32 eV wider."]}, "run_times": {"this_property": ["r²SCAN+U finite-difference Γ-point phonons with their ground state (16 atoms, 96 k-points, spin-polarised): 5.0 min on 16 vCPUs (Intel Xeon).", "r²SCAN+U single point with Berry-phase polarisation (16 atoms, 180 k-points, spin-polarised): 28 s on 4 vCPUs (Intel Xeon).", "r²SCAN+U single point with Berry-phase polarisation, 28 runs (16 atoms, 180 k-points, spin-polarised): 13 to 50 s each on 16 vCPUs, summing to 12 min.", "HSE06 single point (16 atoms, 36 k-points, spin-polarised): 3.2 min on 16 vCPUs (Intel Xeon).", "HSE06 DFPT permittivity and Born charges with their ground state (16 atoms, 36 k-points, further k-points of its own for the field's response, spin-polarised): 4.9 min on 16 vCPUs (Intel Xeon).", "Together these used 6.9 vCPU-hours."]}}